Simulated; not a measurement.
{"formula": "BaYAgSe3", "space_group": "Cmcm", "property": "point defect", "of": {"defect": "Ba on Y's site"}, "method": {"name": "r²SCAN+rVV10 supercell at one k-point, searched from several starting structures in PBEsol, corrected for its size, and set against HSE06's band edges", "program": "VASP 6.6.1, with our DFT code for the band edges and the permittivity, and pydefect 0.10.1 for the correction", "known_error": "This sort of defect wasn't checked systematically, but donors' levels deeper than 0.1 eV were 0.4 eV from measured ones on average, and anion vacancies' 0.6 eV; formation energies were 0.5 eV off for Schottky and Frenkel pairs, nearly all in halides, and a like calculation of neutral oxygen vacancies was 0.8 eV off."}, "notes": ["Charges from +1 to −1 were calculated, in a supercell of 48 atoms whose images lie 9.5 Å apart. There, at one mean-value k-point, away from Γ, VASP relaxed six defect structures with PBEsol, and then, with r²SCAN+rVV10, the best at each charge that the defect held. A relaxation stops, often at its first step in the second functional, once it is predicted to gain under 4 meV more in the first or 8 meV in the second, and that gain is counted. One that runs out of steps may have up to 50 meV left. The size correction (after Kumagai and Oba) uses a static permittivity of 12.8 to 16.5 by axis.", "Only the nearest neighbours are listed, so longer bonds may be left out.", "The remaining notes are on the crystal's structure and ground state.", "r²SCAN+rVV10 puts Cu's and Ag's filled d levels too high, so such a compound's gap is typically 0.6 to 1.1 eV too narrow, and can close."], "structure": {"cell": {"a": 4.253, "b": 14.098, "c": 10.678}, "sites": [["Ag", "4c", 0, 0.4682, 0.25], ["Ba", "4c", 0, 0.7503, 0.25], ["Y", "4a", 0, 0, 0], ["Se", "4c", 0, 0.0787, 0.25], ["Se", "8f", 0, 0.3629, 0.0494]], "relaxed_in": "r²SCAN+rVV10", "starting_structure": "a measured one from the Crystallography Open Database"}, "values": {"host_band_gap_eV": 2.07, "stable_charges": [0, -1], "transition_levels": [{"charges": "0/-1", "above_valence_band_eV": 0.03, "below_conduction_band_eV": 2.04, "kind": "shallow acceptor"}], "formation_energy_with_fermi_level_at_valence_band_top_eV": {"0": 1.28, "-1": 1.31}, "formation_energy_with_fermi_level_in_mid_gap_eV": 0.28, "growth_for_these_energies": {"favours_the_defect": "most", "chemical_potentials_from_elements_at_0_K_eV": {"Ba": -4.65, "Y": -5.68}, "in_equilibrium_with": ["solid BaSe from the Materials Project", "solid BaSe₃ from the Materials Project", "solid BaAg₂Se₂ (structure by analogy)"]}, "opposite_growth": {"chemical_potentials_from_elements_at_0_K_eV": {"Ba": -4.79, "Y": -4.99}, "in_equilibrium_with": ["elemental Ag", "solid BaY₂Se₄ from the Materials Project", "solid Ag₂Se from the Materials Project"], "adds_to_formation_energy_eV": 0.82}}, "ground_state": {"method": "r²SCAN+rVV10", "program": "our DFT code", "energy_above_hull_meV_per_atom": 0, "magnetic_order": "none"}, "notes_on_the_results": {"notes": ["Aligned by the mean electrostatic potential, HSE06's valence-band top lies 0.32 eV below r²SCAN+rVV10's, and its conduction-band bottom 0.15 eV above r²SCAN+rVV10's, whose gap is 1.60 eV with the supercell's settings. Unless it is said below, a deep level stays put while those edges move, so its depth changes by that edge's shift.", "The level (0/−1) is shallow: no deeper state of its hole was found by a search that began in PBEsol, and a hydrogen-like model with a calculated band mass of 0.52 free-electron masses binds it by roughly 0.031 eV.", "At a charge of −1, it has 6 Se at 3.10 to 3.19 Å and 4 Ag at 3.45 to 3.49 Å, where Y had 6 Se at 2.89 to 2.92 Å and 4 Ag at 3.44 Å.", "With the Fermi level less than 0.76 eV below the conduction-band bottom its energy is below zero, so it would form until it had pushed the Fermi level back."]}, "run_times": {"this_property": ["Our DFT code, r²SCAN single point, 2 runs (12 atoms): 15 s (48 k-points) and 25 s (144 k-points) on 4 vCPUs (AMD EPYC).", "Our DFT code, r²SCAN single point with band energies (12 atoms, 48 k-points, bands at 52 k-points): 10 s on 16 vCPUs (AMD EPYC).", "Our DFT code, r²SCAN single point with band energies, 2 runs (12 atoms): 11 s (48 k-points, bands at 8 k-points) and 13 s (81 k-points, bands at 4 k-points) on 4 vCPUs (AMD EPYC).", "Our DFT code, HSE06 single point (12 atoms, 48 k-points): 1.8 min on 16 vCPUs (AMD EPYC).", "Our DFT code, r²SCAN DFPT Γ-point phonons, permittivity and Born charges with their ground state (12 atoms, 81 k-points, further k-points of its own for the field's response): 76 s on 16 vCPUs (AMD EPYC).", "pydefect, finite-size charge corrections, 8 runs: 2 to 3 s each on 4 vCPUs, summing to 20 s.", "Its runs, timed or not, include those on the perfect crystal, and any on an element, but not those behind its hull of competing phases."]}}